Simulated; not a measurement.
{"material": "amorphous Zr₀.₆Si₀.₄O₁.₂₂N₀.₅₂ on GaN", "family": "amorphous insulators on GaN and silicon carbide", "design": {"channel": "GaN", "host": "Zr", "guest": "Si", "share": 0.4, "nitrogen": 0.3}, "what": "band alignment of amorphous Zr₀.₆Si₀.₄O₁.₂₂N₀.₅₂ on GaN(0001)", "method": "The line-up is the mean of 10 stacks in r²SCAN, and the insulator's edges are the median of 6 vibrating cells in dielectric-dependent PBE0. All were quenched with the learned potential PET-MAD. The channel's edges are HSE06's, with spin–orbit coupling. The code is our DFT code, but for the channel's lattice and spin–orbit shift and the permittivity, which are VASP's. The interfaces are abrupt, with no interlayer. A stack has a gap if r²SCAN gives it over 0.3 eV at its one k-point. The others are averaged in, and the barriers are unsound if they are the majority. The optical permittivity is from r²SCAN in VASP.", "check_against_measurements": {"summary": "Barriers for holes were compared with 18 photoemission values from three groups, mostly of simple oxides on GaN. A change of insulator within one group's values was 0.63 eV off, against 1.03 eV for predicting no change, but among the metal oxides alone it was hardly better than predicting no change. Barriers for electrons failed the same check (1.6 eV off, no better than no change), and oxynitrides, the interface's own dipole and the other properties are unchecked.", "properties": {"barrier for holes": {"bar": "missed, with an error in a change of 0.63 eV, where 0.5 was allowed and predicting no change gives 1.03", "least_change_taken_as_resolved": "0.65 eV"}}, "failed": {"barrier for electrons": "an error in a change of 1.63 eV, against a bar of 0.50 and 1.60 for predicting no change"}}, "known_limit": "Against 12 measured cases on GaN and SiC, ten of this method's conduction edges were within about 0.8 eV, as often high as low. MgO's was about 3 eV too low, and that of an oxide of Al and Ti 1.5 eV too high. So a change in the barrier for electrons between insulators was no better than predicting none.", "caveats": ["By our own rule, a cell is partly crystallised if its cations' strongest Bragg peak is over half a perfect crystal's. Glassy ones have 0.15 to 0.4 of it, and some lie between.", "The hybrid's gaps of these glasses can miss those of real films by about 2 eV either way. Silica's is 9.9 eV against a measured 8.9 (Afanas'ev and Stesmans, 2000), and MgO's barriers on GaN are 2.3 eV for holes and 0.1 for electrons, against a measured 1.2 and 2.8 (Supardan and colleagues, 2019)."], "against_photoemission": "This very pair wasn't compared. In the check's ZrO₂ on GaN, the insulator's conduction edge over the channel's valence edge is 0.32 eV below one group's measured value, and the barrier for holes is 0.75 eV above one group's measured value. Nitrogen moves the valence edge, and this design may miss by another amount.", "percent_of_stacks_with_a_gap": 100.0, "channel_gap_ev": 3.154, "values": {"electron_barrier_ev": 1.458, "hole_barrier_ev": 0.333, "insulator_gap_ev": 4.945, "density_g_cm3": 4.147, "optical_permittivity": 4.102}, "standard_errors_of_sampling": {"electron_barrier_ev": 0.152, "hole_barrier_ev": 0.144, "insulator_gap_ev": 0.139, "density_g_cm3": 0.089, "optical_permittivity": 0.095}, "partly_crystallised_but_counted_with_the_rest": {"stacks": "0 of 10", "cells_of_the_glass": "0 of 6"}, "definitions": "The barrier for holes is the channel's valence edge less the insulator's, and that for electrons is the insulator's conduction edge less the channel's. By our own rule, the glass's valence edge passes over one filled level for every 20 anions, which in oxides usually puts it 0.2 to 0.7 eV under the highest, and with nitrogen can put it further. Its conduction edge passes over up to as many empty levels that are spread over fewer than ten atoms.", "run_times": ["r²SCAN and HSE06 on the channel's crystal in our DFT code (4 atoms): 11 s on 16 vCPUs (Intel Xeon).", "melt, quench and vibrations of the glass with PET-MAD, 6 runs (110 atoms): 3,071 to 3,466 s each on 4 vCPUs (AMD EPYC).", "r²SCAN relaxation of the glass in our DFT code, 6 runs (110 atoms): 198 to 617 s each on 16 vCPUs (AMD EPYC, Intel Xeon).", "levels of the glass in our DFT code, once with HSE06 and twice with dielectric-dependent PBE0, 6 runs (110 atoms): 205 to 353 s each on 16 vCPUs (AMD EPYC, Intel Xeon).", "melt and quench of the insulator on the channel with PET-MAD, 10 runs (291 atoms): 1,126 to 1,804 s each on 16 vCPUs (AMD EPYC, Intel Xeon).", "r²SCAN relaxation of the stack in our DFT code, 10 runs (381 atoms): 379 to 1,571 s each on 16 vCPUs (Intel Xeon)."]}